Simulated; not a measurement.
{"step": "Ni(CH2CHCH2)2* → Ni(CH2CHCH2)* + CH2CHCH2*", "face": "NiSi(010)", "about": "Part of a network of reactions for the thermal atomic layer deposition of NiSi on itself. The slab was cut from the crystal at rev-vdW-DF2's lattice (a = 5.156, b = 3.364, c = 5.600 Å), and is 6.7 Å thick, with its lowest 40% of atoms held and Ni and Si outermost. In rev-vdW-DF2 its surface energy is 16% above that of the lowest face that was tried, (111), at chemical potentials midway between those of the film's equilibria with its two neighbouring solids. In rev-vdW-DF2's tests of this slab with Cl, CO and an adatom, a finer k-mesh than the energies' moved an energy of adsorption by up to 0.01 eV (0.9%), a wider cell (where the site was the same) by 0.05 eV (3.9%), and more held layers by 0.03 eV (2.3%), where the percentages are of those energies' mean size. Large adsorbates in the wide cell also shift the top atoms sideways, by up to 0.5 Å, which those tests don't cover. ", "method": "Plane-wave PAW DFT in our DFT code. rev-vdW-DF2 made the structures and vibrations, from starts that learned potentials proposed, and r²SCAN+rVV10, optB88-vdW and RPBE are single points on those structures. optB88-vdW is close kin to rev-vdW-DF2, so their agreement shows little, and RPBE has no dispersion, so it binds large fragments too weakly. A star marks what is adsorbed. Each fragment is alone in its cell on a clean face, where a film that grows is crowded and rough. Energies are electronic, with no zero-point energy unless they say so. The slab is Ni40Si40, with its lowest 32 atoms held, in a cell of 1.16 nm² by 22.5 Å, with a dipole correction. Its k-mesh is 2×2 shifted for structures and 3×3 shifted for energies, which are extrapolated from a Gaussian smearing of 0.2 eV. Each energy had a search for lower electronic states. rev-vdW-DF2's also tested for a magnet, and the other methods have spin only where it found one. Wavenumbers are with the slab held still, so by the reduced mass the stretch of a bond to one of its atoms is too low, by up to about half where that atom is much the lighter. Reactants and products are each at their lowest found, and apart, from runs that aren't among those timed here. For a metal complex that any cycle doses, a whole silane, H2, O2, O3 and N2O, that is only among the forms in which it lands from the gas. Free molecules and solids were relaxed in rev-vdW-DF2 too, in cells and meshes of their own, and each method has one cutoff for them and the slab. Atoms count as bonded within 1.22 times the sum of their covalent radii plus 0.1 Å, and hollows of different stacking aren't told apart.", "search": "The learned potential PET-MAD began 32 scans, and refined the lowest, which it also tried at 24 other places. Another learned potential climbed from 32 copies of the lowest tops. DFT tried 3 of the lowest paths, and a lower one may exist. Moves between sites and conformers are taken to be faster than the step. One calculator jumped between all these structures, which is the likely cause of any warning on its trajectory's energy.", "known_errors": ["Against 15 barriers of small molecules on Ru, Rh, Ir and NiAl, derived from measurements (three are those of functionals that match molecular beams, one of them RPBE), the mean absolute error was 0.41 eV (46% of the mean size) in rev-vdW-DF2, 0.50 (55%) in r²SCAN+rVV10, 0.35 (39%) in optB88-vdW and 0.16 (18%) in RPBE. On average rev-vdW-DF2 put the 7 from the gas 0.56 eV (77%) too low, the 5 splittings on the surface 0.29 eV (31%) too low and the 3 recombinations 0.28 eV (22%) too high. In rev-vdW-DF2, 29 differences between them of over 0.2 eV (0.87 on average) were 58% off, and 86% had the right sign. So rev-vdW-DF2 missed our pass mark (0.2 eV and 25%, with differences under 50% off and 85% right in sign). RPBE met it. Trends between faces are barely tested. No measured case had a halogen, a precursor or a large ligand, or was on Mo or a silicide.", "In all 26 whole reactions that were checked against tabulated enthalpies (of metal halides, carbonyls and RuO₄), all four methods put the way from the gaseous precursor to the film too far uphill, by a mean 1.6 to 1.9 eV a molecule (47% to 57% of the mean size). Their spread doesn't show this error, and how it's shared among the steps is unknown.", "A random 162 steps were searched again on PET-MAD alone, about three times as hard and from another seed. In rev-vdW-DF2 its top was over 0.1 eV lower (about 14% of a typical barrier) in 24, and that much higher in 11. Only 10 of the lower ones were converged saddles that lead to the products, and those were at most 0.5 eV lower.", "As a test of the program alone, VASP made r²SCAN+rVV10 single points on the same structures for 1099 steps of smaller fragments without spin. Its barriers differed from our DFT code's by a mean 0.004 eV (0.6% of their mean size), and by at most 0.03."], "outcome": "The top is a saddle that was converged on DFT's forces, with a negative curvature along its mode. DFT relaxations from its two sides gave the structures before and after it. Those could stop at 0.05 eV/Å, so either may be a shelf and no true minimum.", "top_above_the_reactants_eV": {"rev-vdW-DF2": 0.42, "r²SCAN+rVV10": 0.55, "optB88-vdW": 0.32, "RPBE": 0.28, "range": "0.27 eV, 69% of their mean size (0.23 eV without RPBE)"}, "top_above_the_free_molecule_eV": {"rev-vdW-DF2": -3.01, "r²SCAN+rVV10": -3.45, "optB88-vdW": -3.04, "RPBE": -1.41, "range": "2.04 eV, 75% of their mean size (0.44 eV without RPBE)", "signs": "agree"}, "reaction_energy_eV": {"rev-vdW-DF2": -1.11, "r²SCAN+rVV10": -1.28, "optB88-vdW": -1.04, "RPBE": -1.15, "range": "0.24 eV, 21% of their mean size (0.24 eV without RPBE)", "signs": "agree"}, "rates": {"about": "By transition-state theory, at kT/h over the highest in free energy of the top and the two sides, with no tunnelling, diffusion or count of equivalent paths. Where two fragments meet, a constant is per site, and is to be multiplied by both coverages. The adsorbate's atoms vibrate harmonically on a rigid slab, with imaginary modes and those under 50 cm⁻¹ raised to that, which understates the entropy of what is loosely bound.", "°C": [200, 300, 400], "forward": {"rev-vdW-DF2_zero_point_change_to_the_top_eV": -0.01, "rev-vdW-DF2_prefactor_over_the_top_at_300_°C_per_s": "7.5e+13", "log10_rate_constant_per_s": {"rev-vdW-DF2": [9.3, 10.2, 10.8], "r²SCAN+rVV10": [8.0, 9.1, 9.9], "optB88-vdW": [10.5, 11.1, 11.6], "RPBE": [10.9, 11.5, 11.9], "range": [2.9, 2.4, 2.0], "range_without_RPBE": [2.5, 2.0, 1.7]}}, "backward": {"rev-vdW-DF2_zero_point_change_to_the_top_eV": -0.02, "rev-vdW-DF2_prefactor_over_the_top_at_300_°C_per_s": "1.2e+14", "log10_rate_constant_per_s": {"rev-vdW-DF2": [-2.1, 0.8, 2.8], "r²SCAN+rVV10": [-5.3, -1.8, 0.6], "optB88-vdW": [-0.3, 2.3, 4.1], "RPBE": [-1.1, 1.7, 3.6], "range": [5.0, 4.1, 3.5], "range_without_RPBE": [5.0, 4.1, 3.5]}}, "from_the_gas": {"about": "Of an ideal gas that is trapped at every collision, and then either leaves or takes this step, on 15 sites a nm².", "collisions_per_site_and_s_at_10_Pa": [6800.0, 6200.0, 5700.0], "log10_chance_per_collision": {"rev-vdW-DF2": [0.0, 0.0, 0.0], "r²SCAN+rVV10": [0.0, 0.0, 0.0], "optB88-vdW": [0.0, 0.0, 0.0], "RPBE": [0.0, 0.0, 0.0], "range": [0.0, 0.0, 0.0], "range_without_RPBE": [0.0, 0.0, 0.0]}}}, "in_rev-vdW-DF2": {"apart": {"Ni(CH2CHCH2)2*": "Ni to 2 Ni and 2 Si; C to 1 Si (×3)", "Ni(CH2CHCH2)*": "Ni to 3 Ni and 3 Si; C to 1 Si", "CH2CHCH2*": "C to 1 Si (×3)"}, "along_the_path": {"before": {"eV_against_the_top_on_the_structures_mesh": -0.41, "parting_Ni1–C10_Å": 2.03, "bonded": "Ni to 2 Ni and 2 Si; C to 1 Si (×3)"}, "top": {"eV_against_the_top_on_the_structures_mesh": 0.0, "parting_Ni1–C10_Å": 2.6, "bonded": "Ni to 1 Ni and 2 Si; C to 1 Si (×2)"}, "after": {"eV_against_the_top_on_the_structures_mesh": -0.31, "parting_Ni1–C10_Å": 4.26, "bonded": "Ni to 3 Ni and 4 Si; C to 1 Si (×2)"}}, "at_the_top": {"bonds_to_the_slab_Å": {"Ni1–Si(s)": [2.21, 2.22], "Ni1–Ni(s)": [2.43], "C2–Si(s)": [1.93], "C15–Si(s)": [1.97]}, "own_bonds_Å": {"Ni1–C5": 2.15, "C2–C5": 1.51, "Ni1–C7": 2.05, "C5–C7": 1.4, "C10–C13": 1.36, "C13–C15": 1.49}, "bader_charge_e": -1.37, "bader_charges_e": {"Ni1": -0.06, "C2": -0.61, "C5": -0.09, "C7": -0.15, "C10": -0.1, "C13": -0.04, "C15": -0.58}, "work_function_eV": {"clean": 5.01, "with_it": 4.21}, "d_band_centre_of_the_bonded_atoms_when_clean_eV": -1.77, "largest_move_of_a_slab_atom_Å": 0.16, "wavenumbers_cm-1": "36i 58 90 107 116 139 148 161 197 238 251 330 396 399 413 439 524 646 673 696 697 826 851 861 885 906 945 1005 1028 1073 1098 1156 1163 1233 1271 1356 1371 1373 1399 1475 1540 2888 2937 2945 3002 3006 3015 3017 3038 3087 3114", "structure_Å": "Ni1 0.00 0.00 1.23; C2 0.19 3.12 1.87; H3 -0.41 3.79 2.51; H4 1.22 3.52 1.85; C5 0.19 1.73 2.48; H6 1.08 1.49 3.06; C7 -0.98 1.01 2.72; H8 -1.95 1.41 2.40; H9 -1.02 0.26 3.52; C10 1.22 -1.80 2.65; H11 0.83 -0.96 3.22; H12 2.28 -1.76 2.39; C13 0.50 -2.94 2.49; H14 -0.56 -2.93 2.78; C15 1.03 -4.23 1.99; H16 1.99 -4.47 2.48; H17 0.33 -5.06 2.18; Si(s) 1.68 0.82 0.05; Si(s) -0.57 -1.76 -0.01; Ni(s) -2.06 0.00 -0.06; Si(s) -0.52 3.37 0.09; Si(s) 1.56 -4.25 0.10"}}, "run_times": ["a search for a fragment's poses with the learned potential PET-MAD (97 atoms): 1,145 s on 16 vCPUs (AMD EPYC).", "a search for a step's saddles with the learned potential PET-MAD (97 atoms): 1,871 s on 16 vCPUs (AMD EPYC).", "rev-vdW-DF2 search for a saddle and its ends in our DFT code, with the learned potential PET-MAD choosing the steps, 2 runs (97 atoms): 544 to 705 s each on 16 vCPUs (AMD EPYC).", "rev-vdW-DF2 relaxation of a slab in our DFT code (80 atoms): 40 s on 16 vCPUs (Intel Xeon).", "rev-vdW-DF2 single point on a slab in our DFT code, with a search for lower electronic states, 3 runs (80 to 97 atoms): 25 to 561 s each on 16 vCPUs (AMD EPYC, Intel Xeon).", "r²SCAN+rVV10 single point on a slab in our DFT code, with a search for lower electronic states, 2 runs (80 to 97 atoms): 243 to 314 s each on 16 vCPUs (Intel Xeon).", "optB88-vdW single point on a slab in our DFT code, with a search for lower electronic states, 2 runs (80 to 97 atoms): 39 to 48 s each on 16 vCPUs (AMD EPYC, Intel Xeon).", "RPBE single point on a slab in our DFT code, with a search for lower electronic states, 2 runs (80 to 97 atoms): 28 to 83 s each on 16 vCPUs (AMD EPYC, Intel Xeon).", "searches for saddles and their ends with a learned potential, and not DFT (97 atoms): 30 s on one shared H100.", "rev-vdW-DF2 force constants of an adsorbate by finite differences in our DFT code, 3 runs (97 atoms): 671 to 1,412 s each on 16 vCPUs (AMD EPYC, Intel Xeon)."]}